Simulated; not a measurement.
{"material": "Fm-3m Au(100) on P4/mmm FePd(001)", "family": "joints between two conductors", "design": {"substrate": "FePd", "film": "Au", "fit": 1}, "method": "One abrupt interface between two stoichiometric slabs in vacuum, at 0 K, with the film strained to the substrate. Indices are on the axes of each space group's standard setting. Each crystal was relaxed beforehand in r²SCAN+rVV10 in VASP. The learned potential PET-MAD ranked its faces and endings, and with D3 chose the arrangement, and but for magnetic metals and some other magnets set the film's thinning and inner displacements and each slab's far face, which DFT holds as they are. r²SCAN+rVV10 in our DFT code (PAW, 480 eV, dipole correction) relaxed up to 6 Å on each side of the interface, and the same atoms of each slab alone, for up to three pairs of endings. The values are those of the pair with the highest work of separation less the cost of its two cuts, which is the potential's less what the bare slabs gain in DFT.", "check_against_measurements": {"summary": "The works were compared with published values for 30 pairs. The 6 pairs of solid elements, whose values rest on estimated surface energies, were 0.27 J/m² off (root mean square), but the 24 of a metal on a carbide, nitride or boride, mostly measured as liquid drops and then raised by 28% (the median by which the solid metals' calculated surface energies exceed their liquids' measured surface tensions), were 1.3 J/m² too high on average, and their differences hardly beat predicting none (1.15 against 1.26 J/m²). The work functions of 41 faces, nearly all of elements, were 0.31 eV off, and 0.11 eV too low on average. Works between other compounds, and the distance, are unchecked. About a fifth of the library was added after this comparison: most of its magnets, ordered alloys and semimetals, every crystal of over 24 atoms, and those with Pr, Nd or a noble gas.", "properties": {"work of separation": {"bar": "missed, with an error in a change of 1.18 J/m², against a bar of 0.45 and 1.44 for predicting no change", "least_change_taken_as_resolved": "1.45 J/m²"}, "contact potential": {"bar": "missed, with an error in a change of 0.41 eV, against a bar of 0.30 and 0.82 for predicting no change", "least_change_taken_as_resolved": "0.45 eV"}}}, "warnings": ["r²SCAN often makes a magnetic metal's moments too large, as it may FePd's.", "Nothing tests whether the two crystals would react, or whether this interface could be grown. Other faces, endings or oxygen contents can give very different values."], "substrate": {"formula": "FePd", "space_group": "P4/mmm", "lattice_lengths_A": [2.7, 2.7, 3.721], "face": "(001)", "cells_in_the_ending": 1, "outer_planes_before_relaxing": "Fe, Pd at 1.9 Å", "bare_work_function_eV": 4.46}, "film": {"formula": "Au", "space_group": "Fm-3m", "lattice_lengths_A": [4.112, 4.112, 4.112], "face": "(100)", "cells_in_the_ending": 1, "outer_planes_before_relaxing": "Au, Au at 2.1 Å", "note": "The lattice lengths are the unstrained crystal's, and the bare levels the strained film's.", "bare_work_function_eV": 5.12}, "fit": "4 cells of Au(100) on 5 of FePd(001), with [01-1] along [120], in 36.4 Å² and 64 atoms; the film is strained by +3.8% and +3.8% in the plane and −7.0% along its normal", "values": {"work_of_separation_J_per_m2": 3.72, "shortest_distance_across_A": 2.57, "contact_potential_eV": 0.66}, "standard_errors": {}, "definitions": {"work_of_separation_J_per_m2": "The energy to part the interface into two relaxed slabs, with the film still strained.", "shortest_distance_across_A": "The shortest distance between an atom of the substrate and one of the film.", "contact_potential_eV": "The film's work function less the substrate's, on the bare faces that join."}, "search": ["the learned potential PET-MAD, with D3's dispersion, relaxed 32 placings of 2 pairs of endings, and has a work of separation of 4.42 J/m² for this one", "FePd ends, before relaxing and in one cell of its face, in Fe, Pd at 1.9 Å", "the potential has no spin, and was given Cr in place of Fe", "in the search, magnetic FePd kept its bulk's structure throughout"], "other_endings": [], "bonding": "shortest distance across 2.57 Å (Au–Fe, the film's atom first); contacts within 1.17 times their covalent radii and 0.7 Å of both atoms' shortest: Au–Fe 43.9 per nm² at 2.57–2.90 Å", "magnetism": ["bulk FePd is ferromagnetic, with 3.2 µB on Fe and 3.5 µB for each formula unit, which came lowest from 6 collinear starts in VASP's r²SCAN before it was relaxed, by 87 meV for each magnetic atom; longer and non-collinear orders weren't tried, and the real crystal's may differ", "in our DFT code's spheres, which differ from VASP's, its magnetic atoms nearest the interface have 3.2 µB on Fe, against 3.3 µB on Fe at the bare face; inside the slab they have 3.2 µB on Fe", "with spins started as in the bulk, the joined cell has 70.4 µB, and its parts 70.0"], "moments_of_the_structures_atoms_bohr_magnetons": [0.3, 3.32, 0.38, 3.25, 0.38, 3.25, 0.39, 3.23, 0.3, 3.32, 0.38, 3.25, 0.38, 3.25, 0.39, 3.23, 0.3, 3.32, 0.38, 3.25, 0.38, 3.25, 0.38, 3.23, 0.3, 3.32, 0.38, 3.25, 0.38, 3.25, 0.39, 3.23, 0.3, 3.32, 0.38, 3.25, 0.38, 3.26, 0.39, 3.23, 0.0, 0.0, 0.0, -0.0, 0.0, 0.07, 0.0, 0.0, 0.0, -0.0, -0.0, 0.07, 0.0, 0.0, -0.0, -0.0, 0.0, 0.07, 0.0, 0.0, 0.0, -0.0, 0.0, 0.07], "structure": {"cell_A": [[2.7, 5.4, 0.0], [-5.4, 2.7, 0.0], [0.0, 0.0, 38.4]], "symbols": "Pd Fe Pd Fe Pd Fe Pd Fe Pd Fe Pd Fe Pd Fe Pd Fe Pd Fe Pd Fe Pd Fe Pd Fe Pd Fe Pd Fe Pd Fe Pd Fe Pd Fe Pd Fe Pd Fe Pd Fe Au Au Au Au Au Au Au Au Au Au Au Au Au Au Au Au Au Au Au Au Au Au Au Au", "substrate_atoms": 40, "positions_from_the_learned_potential_A": [[-1.35, 4.05, 6.79], [-2.7, 2.7, 8.65], [-1.35, 4.05, 10.51], [-2.7, 2.7, 12.37], [-1.35, 4.05, 14.23], [-2.7, 2.7, 16.09], [-1.35, 4.05, 17.95], [-2.7, 2.7, 19.81], [-1.35, 6.75, 6.79], [-2.7, 5.4, 8.65], [-1.35, 6.75, 10.51], [-2.7, 5.4, 12.37], [-1.35, 6.75, 14.23], [-2.7, 5.4, 16.09], [-1.35, 6.75, 17.95], [-2.7, 5.4, 19.81], [-4.05, 4.05, 6.79], [0.0, 0.0, 8.65], [-4.05, 4.05, 10.51], [0.0, 0.0, 12.37], [-4.05, 4.05, 14.23], [0.0, 0.0, 16.09], [-4.05, 4.05, 17.95], [0.0, 0.0, 19.81], [1.35, 4.05, 6.79], [-0.0, 2.7, 8.65], [1.35, 4.05, 10.51], [-0.0, 2.7, 12.37], [1.35, 4.05, 14.23], [-0.0, 2.7, 16.09], [1.35, 4.05, 17.95], [-0.0, 2.7, 19.81], [-1.35, 1.35, 6.79], [-0.0, 5.4, 8.65], [-1.35, 1.35, 10.51], [-0.0, 5.4, 12.37], [-1.35, 1.35, 14.23], [-0.0, 5.4, 16.09], [-1.35, 1.35, 17.95], [-0.0, 5.4, 19.81], [-1.35, 2.72, 31.61], [-3.38, 2.04, 29.72], [-1.35, 2.72, 27.78], [-3.39, 2.06, 25.85], [-1.35, 2.71, 24.06], [-1.27, 7.02, 21.75], [-0.0, 5.42, 31.61], [-2.03, 4.74, 29.72], [-0.0, 5.42, 27.78], [-2.05, 4.73, 25.85], [-0.0, 5.41, 23.84], [-1.62, 4.13, 21.75], [-4.05, 4.07, 31.61], [-0.68, 0.69, 29.72], [-4.05, 4.07, 27.78], [-0.66, 0.7, 25.85], [-4.05, 4.06, 23.58], [-1.08, 1.27, 21.75], [-2.7, 6.77, 31.61], [0.67, 3.39, 29.72], [-2.7, 6.77, 27.78], [0.69, 3.37, 25.85], [-2.7, 6.77, 24.06], [1.27, 3.77, 21.76]], "relaxed_positions_A": [[-1.35, 4.05, 6.79], [-2.7, 2.7, 8.65], [-1.35, 4.05, 10.51], [-2.7, 2.7, 12.37], [-1.35, 4.05, 14.23], [-2.71, 2.72, 16.1], [-1.35, 4.07, 17.94], [-2.62, 2.69, 19.78], [-1.35, 6.75, 6.79], [-2.7, 5.4, 8.65], [-1.35, 6.75, 10.51], [-2.7, 5.4, 12.37], [-1.35, 6.75, 14.23], [-2.72, 5.39, 16.1], [-1.33, 6.75, 17.94], [-2.69, 5.48, 19.78], [-4.05, 4.05, 6.79], [0.0, 0.0, 8.65], [-4.05, 4.05, 10.51], [0.0, 0.0, 12.37], [-4.05, 4.05, 14.23], [0.02, 0.01, 16.1], [-4.05, 4.05, 18.02], [-0.02, -0.08, 19.78], [1.35, 4.05, 6.79], [0.0, 2.7, 8.65], [1.35, 4.05, 10.51], [0.0, 2.7, 12.37], [1.35, 4.05, 14.23], [0.01, 2.68, 16.1], [1.33, 4.05, 17.94], [-0.08, 2.71, 19.78], [-1.35, 1.35, 6.79], [0.0, 5.4, 8.65], [-1.35, 1.35, 10.51], [0.0, 5.4, 12.37], [-1.35, 1.35, 14.23], [-0.0, 5.4, 16.08], [-1.35, 1.33, 17.94], [0.0, 5.4, 19.9], [-1.35, 2.71, 31.55], [-3.38, 2.03, 29.66], [-1.35, 2.71, 27.73], [-3.39, 2.06, 25.81], [-1.35, 2.71, 24.02], [-1.25, 7.06, 21.73], [-0.0, 5.41, 31.55], [-2.03, 4.73, 29.66], [-0.0, 5.41, 27.73], [-2.05, 4.72, 25.8], [-0.0, 5.41, 23.82], [-1.66, 4.16, 21.73], [-4.05, 4.06, 31.55], [-0.68, 0.68, 29.66], [-4.05, 4.06, 27.73], [-0.66, 0.7, 25.81], [-4.05, 4.06, 23.48], [-1.04, 1.24, 21.74], [-2.7, 6.76, 31.55], [0.67, 3.38, 29.66], [-2.7, 6.76, 27.73], [0.69, 3.36, 25.81], [-2.7, 6.77, 24.02], [1.24, 3.73, 21.74]], "largest_force_eV_per_A": 0.043}, "run_times": ["structure search with the learned potential PET-MAD and D3 (64 atoms): 104 s on 16 vCPUs (AMD EPYC).", "r²SCAN+rVV10 relaxation of a slab in our DFT code, 3 runs (24 to 64 atoms): 57 to 1,142 s each on 16 vCPUs (AMD EPYC, Intel Xeon).", "r²SCAN+rVV10 single point of a slab in our DFT code, 3 runs (24 to 64 atoms): 26 to 426 s each on 16 vCPUs (AMD EPYC, Intel Xeon)."]}